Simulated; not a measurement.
{"formula": "Sr4Al6O12S", "space_group": "I-43m", "property": "Seebeck coefficient against doping and temperature", "of": {"carriers": "electrons"}, "method": {"name": "Boltzmann equation at a constant relaxation time, on r²SCAN's bands with spin–orbit coupling", "program": "The DFT code and BoltzTraP2 26.3.1"}, "notes": ["BoltzTraP2 interpolated the bands from 26 k-points that symmetry leaves distinct, and misses further points near the edges by about 1 meV.", "Each mass is that of one parabolic band with as many electrons and the same conductivity or Seebeck coefficient.", "While one sign of carrier conducts, the coefficient depends on how the relaxation time changes with energy, and not on its length. The second set of values has scattering in proportion to the density of states, which in doped crystals missed measurements by more, nearly always falling short, and sometimes had the wrong sign.", "The highest power factor is sought among the dopings of 10¹⁷ to 10²¹ per cm³ that give the coefficient the carriers' own sign, and leave the Fermi level within 0.5 eV of the gap.", "Doping only moves the Fermi level in the static crystal's bands, which is crude at 10²¹ per cm³. Phonon drag and polarons are left out, and whether the crystal can be so doped or so heated isn't calculated.", "The remaining notes are on the crystal's structure and ground state.", "The gap in r²SCAN is typically 20 to 30% too narrow, by our tests."], "caution": "Some of these results are doubtful; see the notes after them.", "values": {"net_doping_per_cm3": [1e+18, 1e+19, 1e+20, 1e+21], "seebeck_coefficient_microvolt_per_K": {"300 K": [-386, -197, -60, null], "600 K": [-476, -281, -112, null], "900 K": [-530, -333, -152, null]}, "seebeck_coefficient_with_scattering_by_density_of_states_microvolt_per_K": {"300 K": [-337, -156, -39, null], "600 K": [-428, -235, -77, null], "900 K": [-480, -285, -110, null]}, "conductivity_over_relaxation_time_1e18_per_ohm_m_s": {"300 K": [0.064, 0.63, 6.1, null], "600 K": [0.062, 0.62, 6.0, null], "900 K": [0.061, 0.61, 5.9, null]}, "fermi_level_above_the_conduction_band_bottom_eV": {"300 K": [-0.05, 0.02, 0.17, null], "600 K": [-0.16, -0.03, 0.16, null], "900 K": [-0.28, -0.1, 0.14, null]}, "conductivity_mass_in_electron_masses": {"300 K": [0.44, 0.44, 0.46, null], "600 K": [0.45, 0.45, 0.47, null], "900 K": [0.46, 0.47, 0.48, null]}, "seebeck_mass_in_electron_masses": {"300 K": [0.43, 0.44, 0.44, null], "600 K": [0.44, 0.44, 0.44, null], "900 K": [0.44, 0.44, 0.45, null]}, "highest_power_factor_over_relaxation_time_1e10_W_per_m_K2_s": {"300 K": 2.7, "600 K": 7.6, "900 K": 14}, "doping_at_that_power_factor_per_cm3": {"300 K": 3e+19, "600 K": 7e+19, "900 K": 1e+20}, "seebeck_coefficient_at_that_power_factor_microvolt_per_K": {"300 K": -129, "600 K": -136, "900 K": -136}, "gap_of_these_bands_eV": 3.76}, "structure": {"cell": {"a": 9.273}, "sites": [["Sr", "8c", 0.1848, 0.1848, 0.1848], ["Al", "12d", 0.25, 0.5, 0], ["O", "24g", 0.1521, 0.1521, 0.4474], ["S", "2a", 0, 0, 0]], "relaxed_in": "r²SCAN", "starting_structure": "a calculated one from the Materials Project"}, "ground_state": {"method": "r²SCAN", "program": "dft", "energy_above_hull_meV_per_atom": 9, "magnetic_order": "none"}, "notes_on_the_results": {"notes": ["The bands have a gap of 3.76 eV, against a gap of 3.77 eV without spin–orbit coupling.", "Within 0.3 eV of their bottom, the conduction bands have minima at Γ (one valley).", "A null Seebeck coefficient at one doping is where the Fermi level would lie over 0.5 eV beyond the gap, which wasn't calculated."], "on_the_method": {"known_error": "In our only tests with gaps over 1 eV in r²SCAN, on three oxides and TiCoSb, whose gaps reach 2.2 eV, it fell short of all 14 measured coefficients, typically by a third."}}, "run_times": {"this_property": ["r²SCAN+SOC single point with band energies, 3 runs (23 atoms, 3×3×3 k-mesh): from 20 s (bands at 8 k-points) to 37 s (bands at 32 k-points) on 16 vCPUs (AMD EPYC), summing to 79 s.", "BoltzTraP2, band interpolation and Boltzmann transport (23 atoms, 16 bands, 26 irreducible k-points): 5 s on 4 vCPUs (AMD EPYC).", "BoltzTraP2, band interpolation and search for valleys (23 atoms, 16 bands, 26 irreducible k-points): 3 s on 4 vCPUs (AMD EPYC).", "Together these used 22 vCPU-minutes."]}}